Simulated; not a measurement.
{"formula": "ScCr6GaGe5", "space_group": "Pm", "property": "altermagnetism and spin splitting", "method": {"name": "r²SCAN", "program": "dft", "known_error": "Its classing of a given order agreed with a second analysis for all 137 antiferromagnets in our tests, so it is as sure as the calculated order and structure."}, "notes": ["The remaining notes are on the crystal's structure and ground state.", "r²SCAN puts the magnetic metals Cr, Fe and Co too low in energy beside many of their compounds, so one that has been made can seem unstable, most of all where that element is among its competing phases.", "r²SCAN can give a metal moments that are too large, or that the real one lacks, and can choose the wrong order.", "r²SCAN's large moments on Cr made several metals' volumes over 5% too large in our tests."], "caution": "The crystal's structure or ground state is in some doubt; see the notes after the results.", "values": {"is_altermagnet": false, "largest_spin_moment_within_a_sphere_μB": 2.69, "best_other_order_less_best_altermagnet_meV_per_magnetic_atom": -67}, "structure": {"cell": {"a": 5.191, "b": 8.312, "c": 5.271, "beta": 119.11}, "sites": [["Sc", "1a", 0, 0, 0], ["Cr", "2c", 0.0174, 0.2464, 0.5151], ["Cr", "2c", 0.474, 0.2485, 0.0021], ["Cr", "2c", 0.5024, 0.2472, 0.4849], ["Ga", "1b", 0.6861, 0.5, 0.3325], ["Ge", "1a", 0.3476, 0, 0.6761], ["Ge", "1a", 0.6749, 0, 0.3272], ["Ge", "1b", 0.3451, 0.5, 0.6696], ["Ge", "2c", 0.9771, 0.3421, 0.0013]], "relaxed_in": "r²SCAN", "starting_structure": "a calculated one, made by putting other elements into a structure from the Materials Project or the Crystallography Open Database and relaxing it with the learned potential PET-OMat"}, "ground_state": {"method": "r²SCAN", "program": "dft", "energy_above_hull_meV_per_atom": 16, "magnetic_order": "antiferromagnetic"}, "notes_on_the_results": {"notes": ["In the calculated order, spins are opposed in all of the Cr2–Cr3 pairs at 2.48 Å and in all of the Cr1–Cr2 pairs at 2.51 Å. An element's sites are numbered as they come in the structure. The real crystal's pattern can be another.", "It isn't an altermagnet, since a translation takes one spin's atoms to the other's, which makes the two spins' bands the same at every k-point. Of the orders that were searched, the best altermagnet lies 67 meV per Cr higher. That compares the best order of each sort on the structure and k-points of the search's rougher runs, and so leaves out what each gains by relaxing.", "The remaining notes are on the crystal's structure and ground state.", "The crystal's relaxation began in space group P-6m2 with 13 atoms in the primitive cell, and didn't keep that symmetry.", "A non-collinear magnetic order, of which none was calculated, is likely to be lower."]}}